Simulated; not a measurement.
{"fragment": "CH2OH", "formula": "CH3O", "covered_by": "(Cp)*, 3 in the cell, or 1.6 a nm²", "abbreviations": {"Cp": "cyclopentadienyl, C5H5"}, "face": "Ir(211)", "about": "Part of a network of reactions for the thermal atomic layer deposition of Ir on itself. The slab was cut from the crystal at rev-vdW-DF2's lattice (a = 3.859 Å), and is 8.5 Å thick, with its lowest 50% of atoms held. It has (111) terraces three atoms wide, between (100) steps. In rev-vdW-DF2's tests of this slab with Cl, CO and an adatom, a finer k-mesh than the energies' moved an energy of adsorption by up to 0.008 eV (0.4%), a wider cell (where the site was the same) by 0.009 eV (0.5%), and more held layers by 0.02 eV (1.2%), where the percentages are of those energies' mean size.", "method": "Plane-wave PAW DFT in our DFT code. rev-vdW-DF2 made the structures and vibrations, from starts that learned potentials proposed, and r²SCAN+rVV10, optB88-vdW and RPBE are single points on those structures. optB88-vdW is close kin to rev-vdW-DF2, so their agreement shows little. RPBE has no dispersion, so it binds large fragments too weakly, to the slab and to each other. A star marks what is adsorbed. Energies are electronic, with no zero-point energy unless they say so. PET-MAD ran with D3 dispersion. The slab is Ir120, with its lowest 60 atoms held, in a cell of 1.82 nm² by 25 Å, with a dipole correction. Its k-mesh is 2×2 shifted for structures and 2×2 shifted for energies, which are extrapolated from a Gaussian smearing of 0.2 eV. Each energy had a search for lower electronic states. rev-vdW-DF2's also tested for a magnet, and the other methods have spin only where it found one. In a bond or a structure the slab's atoms are marked (s) and the layer's (l), and z is from the slab's highest atom under the layer alone. Atoms count as bonded within 1.22 times the sum of their covalent radii plus 0.1 Å, and hollows of different stacking aren't told apart. Wavenumbers are with the slab held still, so by the reduced mass the stretch of a bond to one of its atoms is too low, by up to about half where that atom is much the lighter. The layer is held still too, so the stretch of a heavy atom's bond to one of its light atoms can be several times too low. The layer's copies are spectators, and whatever the equation names is added to them. Every structure has that same count, which stay whole on the slab but are arranged anew, and its energy is taken against the layer alone, as its own search arranged it, which needn't be the lowest way. What is added can squeeze the spectators into the rest of a small cell, which can cost more than on a wide face at this coverage. Only a metal atom that is added, bare or in a complex, may bond to spectators, and not if one of its ligands is their like. Any other bond to one counts as another species, and so as another step. Whether such a layer would form, or last at a process's temperature, isn't tested here.", "the_layer_alone_in_rev-vdW-DF2": {"copies_by_their_bonds": {"C to 1 Ir (×5)": 3}}, "known_errors": ["Against 9 binding energies of H, O and small molecules on Ru, Rh and Ir, derived from measurements, the mean absolute error was 0.33 eV (29% of the mean size) in rev-vdW-DF2, 0.49 (43%) in r²SCAN+rVV10, 0.33 (29%) in optB88-vdW and 0.29 (25%) in RPBE. In rev-vdW-DF2, all of them were too strong. RPBE's error is mostly that of NH₃ and two alkanes, which it binds too weakly or not at all. In rev-vdW-DF2, 7 differences between them of over 0.2 eV (0.61 on average) were 25% off, and 100% had the right sign. So rev-vdW-DF2 missed our pass mark (0.2 eV and 25%, with differences under 50% off and 85% right in sign). Trends between faces are barely tested. No measured case had a halogen, a precursor or a large ligand, or was on Mo or a compound.", "That check is of clean faces. Among spectators only two values were checked, water's binding among O on Ru and CO's barrier to burning among O on Rh (with 0.44 of a layer, against the measured 0.5), and the mean absolute error was 0.18 eV (20% of the mean size) in rev-vdW-DF2, 0.33 (37%) in r²SCAN+rVV10, 0.18 (21%) in optB88-vdW and 0.27 (30%) in RPBE. These are too few for a pass.", "A lower arrangement may exist. A fragment that is no step's reactant has seldom had such a start.", "Of 161 random states and tops on covered faces, a search twice as long from another seed found one lower by over 0.1 eV for 29 (18%), by 1.12 eV at most, and only a higher one for 25. It found one for 1 of the 2 that had none.", "In 14 random cases with no spin in the narrower cells, VASP's r²SCAN+rVV10 gave the saddles' heights over their two ends within 0.008 eV of this program's on average (1.0% of their mean size), and 0.04 eV at worst."], "search": "The learned potential PET-MAD relaxed 66 starts, and then 32 changes to the lowest. Some were set aside, as it bonded to a spectator (6 starts); a spectator broke up (2 starts); it broke up (1 start). Another learned potential relaxed the lowest again. DFT relaxed 4 of the proposed structures.", "reaction": "CH4(g) + H2O(g) → CH2OH* + 1.5 H2(g)", "its_energy_eV": {"covered": {"rev-vdW-DF2": 0.39, "r²SCAN+rVV10": 0.33, "optB88-vdW": 0.39, "RPBE": 1.23, "range": "0.90 eV, 154% of their mean size (0.06 eV without RPBE)", "signs": "agree"}, "clean": {"rev-vdW-DF2": 0.23, "r²SCAN+rVV10": 0.16, "optB88-vdW": 0.24, "RPBE": 1.02}}, "rise_from_the_clean_face_eV": {"rev-vdW-DF2": 0.16, "r²SCAN+rVV10": 0.18, "optB88-vdW": 0.15, "RPBE": 0.21, "range": "0.06 eV, 34% of their mean size (0.03 eV without RPBE)", "signs": "agree"}, "in_rev-vdW-DF2": {"bonded": "C to 1 Ir; O to 1 Ir", "bonded_on_the_clean_face": "C to 1 Ir; O to 1 Ir", "bonds_to_the_slab_Å": {"C1–Ir(s)": [2.07], "O4–Ir(s)": [2.25]}, "own_bonds_Å": {"C1–H2": 1.1, "C1–H3": 1.1, "C1–O4": 1.48, "O4–H5": 0.99}, "bader_charge_e": -0.12, "bader_charges_e": {"C1": 0.24, "H2": 0.04, "H3": 0.04, "O4": -1.0, "H5": 0.56}, "work_function_eV": {"the_layer_alone": 4.24, "with_it": 4.13}, "wavenumbers_cm-1": "84 157 173 310 535 642 682 801 1066 1144 1284 1378 2943 3016 3333", "to_the_nearest_spectators_Å": ["H3–H(l) 3.14", "O4–H(l) 3.63", "H5–H(l) 4.10"], "structure_Å": "C1 0.00 0.00 1.66; H2 -0.72 0.00 2.49; H3 0.81 0.73 1.83; O4 0.59 -1.35 1.65; H5 1.46 -1.29 1.20; Ir(s) -1.03 0.34 -0.10; Ir(s) -0.46 -2.30 -0.10; H(l) 3.79 1.59 2.30; H(l) 1.06 -4.84 2.53; H(l) 4.98 -3.20 2.11"}, "notes": ["Some of the clean face's values are from a cell of another width."], "doubts": ["Some of these results are doubtful; see the notes after them."], "notes_on_the_results": {"doubts": ["In rev-vdW-DF2 1 of 4 starts of CH2OH* on the clean face didn't stay as they were. The lowest of those became CHOH* + H*, 0.53 eV below the given state, which may be short-lived."]}, "run_times": ["a search for a fragment's layers with the learned potential PET-MAD (220 atoms): 7,544 s on 16 vCPUs (AMD EPYC).", "anneals by molecular dynamics, and relaxations with a learned potential, and not DFT (150 atoms): 92 s on one shared H100.", "relaxations with a learned potential, and not DFT, 2 runs (150 to 155 atoms): 2 s each on one shared H100.", "rev-vdW-DF2 relaxation of a slab in our DFT code, 8 runs (150 to 155 atoms): 383 to 1,380 s each on 16 vCPUs (AMD EPYC, Intel Xeon).", "rev-vdW-DF2 single point on a slab in our DFT code, with a search for lower electronic states, 4 runs (150 to 155 atoms): 77 to 819 s each on 16 vCPUs (AMD EPYC, Intel Xeon).", "a search for a fragment's poses with the learned potential PET-MAD (125 atoms): 236 s on 16 vCPUs (AMD EPYC).", "a search for a fragment's poses among spectators with the learned potential PET-MAD (155 atoms): 809 s on 16 vCPUs (AMD EPYC).", "r²SCAN+rVV10 single point on a slab in our DFT code, with a search for lower electronic states, 2 runs (150 to 155 atoms): 275 to 496 s each on 16 vCPUs (AMD EPYC, Intel Xeon).", "optB88-vdW single point on a slab in our DFT code, with a search for lower electronic states, 2 runs (150 to 155 atoms): 107 to 316 s each on 16 vCPUs (AMD EPYC, Intel Xeon).", "RPBE single point on a slab in our DFT code, with a search for lower electronic states, 2 runs (150 to 155 atoms): 61 to 76 s each on 16 vCPUs (AMD EPYC).", "rev-vdW-DF2 force constants of an adsorbate by finite differences in our DFT code (155 atoms): 2,482 s on 16 vCPUs (Intel Xeon)."]}